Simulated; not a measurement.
{"formula": "CoB2O4", "space_group": "C2/c", "property": "lattice thermal conductivity", "of": {"temperature_K": 600}, "method": {"name": "the phonons' Boltzmann equation with three-phonon, four-phonon and isotope scattering but none by spins, and wave-like tunnelling between branches, on forces from r²SCAN+U", "program": "The DFT code, phono3py 4.13 and FourPhonon 1.3, with our own scripts for the force constants", "known_error": "In our test of r²SCAN near 300 K on 44 crystals that are bonded in three dimensions, it lay typically 13% above single crystals' measured values and 50% above polycrystals', and one in ten was off by a factor of 2. None of those was a metal or a magnet, or held hydrogen."}, "notes": ["Those differ slightly, which adds to the error of any difference between the runs, and can by itself fail a check.", "The crystal is taken as perfectly ordered, and any mixing of its elements on one kind of site, as in a solid solution, would usually lower the conductivity, and greatly if their masses differ widely.", "The conductivity is a mean over directions, for the perfect lattice as it is at 0 K, whether or not that survives to this temperature.", "The force constants were fitted to the forces in 50 randomly displaced supercells, with Born charges found by perturbation theory with PBEsol+U, on the crystal as relaxed in that, with a U of 3.32 eV on Co.", "The forces are those of the antiferromagnetic state that was calculated, at 0 K. Heat that the spins carry is left out, and so is their scattering of phonons. That scattering would lower the lattice's part, above all where the spins are disordered. In our test at 300 K, MnF₂, MnO and MnTe, and NiO and Fe₂O₃ with a U, came out at 0.7 to 1.4 times their measured conductivities, but Cr₂O₃ at 3.4 times.", "The strongest bonds set the cubic forces' share, which says little of a loosely held atom.", "The carriers' medians are weighted by the heat that each mode carries, and that of the free path needn't be the product of the other two. These medians follow whichever modes still carry the heat, so more scattering can raise them.", "The carriers' speed along a direction is only its part that way, and the figures that name no direction are of the mean.", "Branches are counted from the lowest at each wavevector.", "The phonons' mesh has 630 wavevectors, and a listed mode's share of the heat is that of all its equivalent wavevectors together. The modes nearest Γ also stand for the longer waves that the mesh misses, so their shares, and those of the lowest frequencies, depend on the mesh.", "Tunnelling between branches is in the conductivity, and is left out of the shares of the heat and of the medians.", "The grains' walls are taken to scatter every phonon. The values by axis within one grain have the bulk crystal's tunnelling.", "An element's sites are numbered in the order in which the structure lists them.", "The heat capacity and the diffusivity too are the vibrations' alone.", "Wavevectors q are in the reciprocal axes of the conventional cell.", "The remaining notes are on the crystal's structure and ground state.", "In our tests on oxides, the gap in r²SCAN with a U missed measured ones by 0.5 eV on average, and was about as often too wide as too narrow.", "r²SCAN+U can choose the wrong magnetic order, or give one to a crystal that really has none."], "values": {"conductivity_W_per_m_K": 7.8, "conductivity_by_axis_W_per_m_K": {"a": 5.9, "b": 7.3, "c": 11}, "principal_conductivities_W_per_m_K": [5.2, 7.3, 11], "isotopically_pure_conductivity_W_per_m_K": 7.9, "conductivity_in_100_nm_grains_W_per_m_K": 6.4, "conductivity_by_axis_within_one_100_nm_grain_W_per_m_K": {"a": 4.5, "b": 6.2, "c": 8.9}, "frequency_below_which_heat_is_carried_in_100_nm_grains_cm-1": {"50%": 202, "90%": 709}, "percent_of_heat_by_the_lowest_three_branches_in_100_nm_grains": 46, "lattice_thermal_diffusivity_mm2_per_s": 1.8, "isochoric_heat_capacity_MJ_per_m3_K": 4.32, "heat_carriers": {"median_free_path_nm": 7.7, "median_speed_km_per_s": 4.2, "median_lifetime_ps": 2.0, "percent_of_heat_capacity_that_carries_half_the_heat": 1.4}, "heat_carriers_along_the_best_direction": {"median_speed_km_per_s": 3.4, "median_lifetime_ps": 1.3, "percent_of_heat_capacity_that_carries_half_the_heat": 1.6}, "heat_carriers_along_the_worst_direction": {"median_speed_km_per_s": 3.3, "median_lifetime_ps": 3.9, "percent_of_heat_capacity_that_carries_half_the_heat": 0.29}, "frequency_below_which_heat_is_carried_cm-1": {"50%": 128, "90%": 673}, "percent_of_heat_by_frequency_cm-1": {"0 to 100": 37, "100 to 200": 22, "200 to 300": 8, "300 to 400": 8, "400 to 500": 6, "500 to 600": 4, "600 to 700": 6, "700 to 800": 4, "800 to 900": 1, "over 900": 4}, "percent_of_heat_by_branch": {"1": 17, "2": 22, "3": 17, "4": 1, "5": 2, "6": 2, "7 to 42": 39}, "modes_that_carry_the_most_heat": [{"branch": 1, "at": "q = (1/5, 0, −1/9)", "equivalent_wavevectors": 2, "frequency_cm-1": 51, "speed_km_per_s": 5.5, "lifetime_ps": 31, "percent_of_heat": 2.9}, {"branch": 2, "at": "q = (0, 1/7, 0)", "equivalent_wavevectors": 2, "frequency_cm-1": 52, "speed_km_per_s": 6.0, "lifetime_ps": 23, "percent_of_heat": 2.9}, {"branch": 3, "at": "q = (1/5, 0, 0)", "equivalent_wavevectors": 2, "frequency_cm-1": 65, "speed_km_per_s": 8.5, "lifetime_ps": 14, "percent_of_heat": 2.7}, {"branch": 3, "at": "q = (0, 0, 1/9)", "equivalent_wavevectors": 2, "frequency_cm-1": 85, "speed_km_per_s": 9.2, "lifetime_ps": 9.6, "percent_of_heat": 2.7}, {"branch": 1, "at": "q = (1/5, 1/7, 0)", "equivalent_wavevectors": 4, "frequency_cm-1": 53, "speed_km_per_s": 4.6, "lifetime_ps": 21, "percent_of_heat": 2.4}, {"branch": 3, "at": "q = (1/5, 1/7, −1/9)", "equivalent_wavevectors": 4, "frequency_cm-1": 119, "speed_km_per_s": 8.6, "lifetime_ps": 5.0, "percent_of_heat": 2.0}, {"branch": 3, "at": "q = (1/5, 0, −1/9)", "equivalent_wavevectors": 2, "frequency_cm-1": 92, "speed_km_per_s": 9.3, "lifetime_ps": 7.0, "percent_of_heat": 1.9}, {"branch": 3, "at": "q = (0, 1/7, 1/9)", "equivalent_wavevectors": 4, "frequency_cm-1": 115, "speed_km_per_s": 8.7, "lifetime_ps": 4.4, "percent_of_heat": 1.8}], "heat_capacity_weighted_anharmonic_linewidth_percent_of_frequency": 2.2, "cubic_forces_at_classical_thermal_displacements_percent_of_harmonic": 16, "four_phonon_percent_of_heat_carrying_phonons_scattering": 12, "tunnelling_percent_of_conductivity": 11}, "structure": {"cell": {"a": 9.354, "b": 5.616, "c": 4.429, "beta": 108.42}, "sites": [["Co", "4e", 0, 0.1568, 0.25], ["B", "8f", 0.1865, 0.3922, 0.875], ["O", "8f", 0.139, 0.4131, 0.533], ["O", "8f", 0.1448, 0.1527, 0.9781]], "relaxed_in": "r²SCAN+U (U = 2.3 eV on Co)", "starting_structure": "a calculated one from the Materials Project"}, "ground_state": {"method": "r²SCAN+U", "program": "dft", "energy_above_hull_meV_per_atom": 47, "magnetic_order": "antiferromagnetic"}, "notes_on_the_results": {"notes": ["The direction of the lowest principal value lies 2° from the normal to b and c.", "The conductivity would be 14% higher without four-phonon scattering, and unchanged in the relaxation-time approximation.", "Our own correction for the longest sound waves, which phono3py's mesh samples poorly, gives 12% of the conductivity.", "Tunnelling isn't calculated again for the mean values without four-phonon scattering, with one isotope of each element and in grains, but is held at 0.87 W/(m K).", "By the fitted force constants, the lowest optical mode at Γ is 155 cm⁻¹, with 96% of its kinetic energy on Co; and the lowest mode of the waves that double the cell, at the zone-boundary point q = (1, 0, 0), is 110 cm⁻¹, with 45% of its kinetic energy on O (24% on O2 and 21% on O1), 40% on Co and 15% on B.", "A separate calculation of its harmonic spectrum, by frozen waves, found no imaginary mode at its own wavevectors."]}, "run_times": {"this_property": ["Drawing of randomly displaced supercells: 3 s on 4 vCPUs (Intel Xeon).", "r²SCAN+U single point, 27 runs (spin-polarised): from 75 s (112 atoms, 4 k-points) to 9.9 min (140 atoms, 2×2×2 k-mesh) on 16 vCPUs, summing to 1.8 h.", "r²SCAN+U single point, with its SCF unconverged, 16 runs (spin-polarised): from 7.6 min (140 atoms, 4 k-points) to 39 min (140 atoms, 2×2×2 k-mesh) on 16 vCPUs, summing to 4.6 h.", "r²SCAN+U single point, 16 runs (spin-polarised): from 18 min (140 atoms, 4 k-points) to 98 min (140 atoms, 2×2×2 k-mesh) on 32 vCPUs, summing to 11 h.", "r²SCAN+U single point, 11 runs (spin-polarised): from 16 min (84 atoms, 2×2×2 k-mesh) to 32 min (112 atoms, 4 k-points) on 16 vCPUs (AMD EPYC), summing to 4.3 h.", "PBEsol+U single point, 2 runs (28 atoms, 40 k-points, spin-polarised): 15 to 22 s each on 4 vCPUs (AMD EPYC).", "PBEsol+U single point (28 atoms, 210 k-points, spin-polarised): 33 s on 16 vCPUs (Intel Xeon).", "PBEsol+U search for the lowest filling of the orbitals (28 atoms, 18 k-points, spin-polarised, light settings): 90 s on 4 vCPUs (AMD EPYC).", "PBEsol+U relaxation (28 atoms, 40 k-points, spin-polarised, 7 steps): 15 s on 16 vCPUs (AMD EPYC).", "PBEsol+U single point with band energies, 2 runs (28 atoms, 210 k-points, spin-polarised): 22 s (bands at 10 k-points) and 31 s (bands at 98 k-points) on 16 vCPUs (AMD EPYC).", "PBEsol+U DFPT permittivity and Born charges with their ground state (28 atoms, 72 k-points, 192-point k-mesh for the field's response in a reduced basis, spin-polarised): 4.4 min on 16 vCPUs (AMD EPYC).", "phono3py and FourPhonon, phonon Boltzmann transport with three-phonon scattering and randomly sampled four-phonon processes, after a fit of force constants to given forces (14 atoms, 630 three-phonon q-points): 7.5 min on 16 vCPUs (AMD EPYC).", "Together these used 511 vCPU-hours."]}}